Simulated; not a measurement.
{"formula": "Nd(SH)2Cl", "space_group": "P2_1/m", "property": "refractive index and optical absorption", "method": {"name": "r²SCAN by independent particles, moved to HSE06's gap, without excitons, local fields, phonons or spin–orbit coupling", "program": "our DFT code", "known_error": "We have no test with 4f electrons held in the core, and in our tests on 54 other crystals with direct gaps over 1.2 eV, it missed the refractive index measured below the gap by 3% on average."}, "notes": ["The 4f electrons of Nd are held in the core, so every transition from or to them is missing, and the real crystal can absorb light below these onsets.", "The onsets share the error of HSE06's gap. In our tests on six semiconductors with 4f electrons in the core, HSE06's gap was narrower than the measured one, mostly an edge of absorption, by 0.35 eV on average and by up to 0.6.", "The remaining notes are on the crystal's structure and ground state.", "Nd is calculated as trivalent, with its 4f electrons held in the core, so their moment and levels are left out. Its PAW file is pslibrary's, regenerated with an added f projector that was set by agreement with VASP.", "The gap in r²SCAN is usually too narrow, but the 4f levels that are left out, above all Pr's and Tb's, can really lie inside a wide gap, and make the real one narrower still."], "structure": {"cell": {"a": 7.712, "b": 4.324, "c": 7.721, "beta": 118.57}, "sites": [["Nd", "2e", 0.1636, 0.25, 0.3356], ["H", "2e", 0.2654, 0.25, 0.8986], ["H", "2e", 0.6038, 0.25, 0.8647], ["S", "2e", 0.1015, 0.25, 0.9179], ["S", "2e", 0.5834, 0.25, 0.6822], ["Cl", "2e", 0.809, 0.25, 0.3928]], "relaxed_in": "r²SCAN", "starting_structure": "a calculated one, made by putting other elements into a structure from the Materials Project or the Crystallography Open Database and relaxing it with the learned potential PET-OMat"}, "values": {"refractive_index_at_long_wavelengths": 2.07, "electronic_permittivity": 4.28, "refractive_index_at_589_nm": 2.13, "refractive_index_at_589_nm_by_polarisation": {"at 19° from c": 2.11, "at 48° from a": 2.14, "along b": 2.15}, "birefringence_at_long_wavelengths": 0.023, "birefringence_at_589_nm": 0.032, "abbe_number": 24, "onset_of_direct_absorption_at_1_per_μm_eV": 4.35, "onset_above_band_gap_eV": 0.76, "onset_of_direct_absorption_at_10_per_μm_eV": 4.94, "direct_absorption_at_589_nm_per_μm": 0, "efficiency_of_an_ideal_solar_cell_0.5_μm_thick_by_direct_absorption_percent": 0.0}, "ground_state": {"method": "r²SCAN", "program": "our DFT code", "energy_above_hull_meV_per_atom": 0, "magnetic_order_without_4f_moments": "none"}, "notes_on_the_results": {"notes": ["Every transition is moved up by 0.63 eV, which makes the least direct gap 3.59 eV, as in HSE06. That is also its band gap.", "The transition across r²SCAN's least direct gap, at Γ, is forbidden or nearly so: its Kane energy 2|p|²/m is under 0.01 eV. The first transition at that point whose mean Kane energy is 1 eV or more lies 1.46 eV higher.", "Direct absorption that is under 1 per μm, but can still matter in a thick piece, begins at the least direct gap of 3.59 eV.", "Some polarisation reaches 1 per μm at 4.26 eV, and at 4.44 eV all of them do, a spread of 0.18 eV. The first polarisation lies along b and the last at 15° from c, 90° apart.", "Up to 11 eV, the mean ε₂, smoothed by 0.1 eV, has a peak of 7.6 at 6.1 eV."]}, "run_times": {"this_property": ["Our DFT code, HSE06 single point with band energies (12 atoms, 48 k-points, bands at 2 k-points): 82 s on 16 vCPUs (Intel Xeon).", "Our DFT code, r²SCAN single point with independent-particle optics (12 atoms, 80 k-points, 87 bands, k·p interpolation between the k-points): 54 s on 4 vCPUs (Intel Xeon).", "Our DFT code, r²SCAN single point with independent-particle optics (12 atoms, 80 k-points, 1 k-point for the optics, 32 empty bands): 23 s on 4 vCPUs (Intel Xeon).", "Together these used 27 vCPU-minutes."]}}